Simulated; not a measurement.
{"formula": "SbSe2", "space_group": "C2/m", "property": "electric field gradients and quadrupole couplings", "method": {"name": "r²SCAN+rVV10", "program": "dft", "known_error": "In our tests on 74 crystals, 83 quadrupole couplings of various elements lay typically 10% from the measured ones, and within 25% four times in five, though small ones can be far off."}, "notes": ["The gradients are for atoms at rest. Vzz is the tensor's principal value of largest size. A coupling is the size of eQVzz/h, for the isotope's tabulated quadrupole moment Q (Stone, IAEA, INDC(NDS)-0833, 2021). A site's number counts its element's sites in the structure's order.", "Spin–orbit coupling is left out, which can move the gradients at and beside Sb. In our tests it moved some heavy elements' by next to nothing, and Bi's in Bi₂Se₃ by over half.", "The remaining notes are on the crystal's structure and ground state.", "Without spin–orbit coupling, a narrow gap in r²SCAN+rVV10 of a compound of Sb, Te, Hg or Tl can be too wide as well as too narrow."], "caution": "The crystal's structure or ground state is in some doubt; see the notes after the results.", "values": {"sites": {"Sb": {"Vzz_1e21_V_per_m2": -17.6, "asymmetry": 0.09, "Vzz_axis": "towards a neighbouring Se", "isotope": "121Sb", "quadrupole_coupling_size_MHz": 232, "highest_NQR_line_MHz": 69.3}, "Se1": {"Vzz_1e21_V_per_m2": 20.9, "asymmetry": 0.0}, "Se2": {"Vzz_1e21_V_per_m2": 43.0, "asymmetry": 0.02}}}, "structure": {"cell": {"a": 11.286, "b": 4.031, "c": 7.951, "beta": 109.72}, "sites": [["Sb", "4i", 0.1056, 0, 0.3264], ["Se", "4i", 0.3463, 0, 0.3961], ["Se", "4i", 0.389, 0, 0.927]], "relaxed_in": "r²SCAN+rVV10", "starting_structure": "a calculated one from the Alexandria database"}, "ground_state": {"method": "r²SCAN+rVV10", "program": "dft", "energy_above_hull_meV_per_atom": 10, "magnetic_order": "none"}, "notes_on_the_results": {"notes": ["By Löwdin's projections, Sb's p orbital along the axis of Vzz holds 0.91 electrons, and the two across it 0.80 each on average. These counts move charge from anions to cations, so they compare only between sites with like neighbours, and to about 0.03 electron. So small an imbalance says little about the gradient.", "The remaining notes are on the crystal's structure and ground state.", "The crystal lies 10 meV per atom above another structure of this formula, one built by analogy with a form of BiSe₂, in space group C2/m too but with its atoms arranged differently."]}, "run_times": {"this_property": ["r²SCAN+rVV10 single point with electric field gradients (6 atoms, 240 k-points): 9 s on 4 vCPUs (AMD EPYC).", "r²SCAN+rVV10 single point (6 atoms, 240 k-points): 16 s on 4 vCPUs (AMD EPYC).", "Together these used 1.7 vCPU-minutes."]}}